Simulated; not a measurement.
{"series": "Ions by the loss of Br from CBr2X2, in the gas", "what_changes": "the ligand X", "about": "These values are gathered from the members' own records, and the series may have further members that aren't given here. A pair of members is compared in the methods that have both. The methods disagree on it if two put it in opposite orders, each by more than any stated margin, and it's otherwise too close to tell if one is within that margin. Signs are counted likewise. A percentage is null where the mean size is within the margin. Agreement between methods doesn't show that they're right.", "quantities": [{"quantity": "the threshold at 0 K of dissociative attachment, with the electron on what is lost, in eV", "methods_and_checks": ["A threshold is the least energy that an electron has to bring for the parts at rest, with no barrier or resonance calculated, and a negative one means that the step gives out energy. Single points in PySCF, in a triple-zeta basis with diffuse functions (quadruple zeta for CCSD(T)), on ωB97X-D3(BJ) structures, with a shared spin–orbit shift and, unless the value is vertical, zero-point energy. A member may never have been made. Each ion has the lowest form that any start reached. Other isomers weren't searched for, and may lie lower. Thresholds of attachment aren't checked against measurements."], "members": [{"member": "e⁻ + CH2Br2 → CH2Br + Br⁻ (X = H)", "ωB97M-V": -0.54, "PBE0-D3(BJ)": -0.55, "r²SCAN-D4": -0.71, "B2GP-PLYP-D3(BJ)": -0.55, "CCSD(T)": -0.55}, {"member": "e⁻ + CF2Br2 → CF2Br + Br⁻ (X = F)", "ωB97M-V": -0.52, "PBE0-D3(BJ)": -0.6, "r²SCAN-D4": -0.69, "B2GP-PLYP-D3(BJ)": -0.59, "CCSD(T)": -0.54}, {"member": "e⁻ + CCl2Br2 → CCl2Br + Br⁻ (X = Cl)", "ωB97M-V": -1.03, "PBE0-D3(BJ)": -1.12, "r²SCAN-D4": -1.24, "B2GP-PLYP-D3(BJ)": -1.03, "CCSD(T)": -1.0}, {"member": "e⁻ + CBr2I2 → CBrI2 + Br⁻ (X = I)", "ωB97M-V": -1.06, "PBE0-D3(BJ)": -1.15, "r²SCAN-D4": -1.3, "B2GP-PLYP-D3(BJ)": -1.02, "CCSD(T)": -1.08}], "agreement": {"margin": 0.05, "all methods": {"on_each_member's_sign": {"agree": 4, "disagree": 0}, "on_each_pair's_order": {"agree": 4, "disagree": 0, "too_close_to_tell": 2}}, "PBE0-D3(BJ) against ωB97M-V": {"on_each_member's_sign": {"agree": 4, "disagree": 0}, "on_each_pair's_order": {"agree": 4, "disagree": 0, "too_close_to_tell": 2}, "mean_difference": -0.0675, "mean_absolute_difference_as_percent_of_the_mean_size": 8.6, "mean_absolute_difference_in_changes_between_members_as_percent_of_their_mean_size": 11.8}, "r²SCAN-D4 against ωB97M-V": {"on_each_member's_sign": {"agree": 4, "disagree": 0}, "on_each_pair's_order": {"agree": 4, "disagree": 0, "too_close_to_tell": 2}, "mean_difference": -0.197, "mean_absolute_difference_as_percent_of_the_mean_size": 25.1, "mean_absolute_difference_in_changes_between_members_as_percent_of_their_mean_size": 11.8}, "B2GP-PLYP-D3(BJ) against ωB97M-V": {"on_each_member's_sign": {"agree": 4, "disagree": 0}, "on_each_pair's_order": {"agree": 4, "disagree": 0, "too_close_to_tell": 2}, "mean_difference": -0.01, "mean_absolute_difference_as_percent_of_the_mean_size": 3.8, "mean_absolute_difference_in_changes_between_members_as_percent_of_their_mean_size": 16.1}, "CCSD(T) against ωB97M-V": {"on_each_member's_sign": {"agree": 4, "disagree": 0}, "on_each_pair's_order": {"agree": 4, "disagree": 0, "too_close_to_tell": 2}, "mean_difference": -0.005, "mean_absolute_difference_as_percent_of_the_mean_size": 2.5, "mean_absolute_difference_in_changes_between_members_as_percent_of_their_mean_size": 7.6}}}, {"quantity": "the threshold at 0 K of dissociative ionisation, in eV", "methods_and_checks": ["A threshold is the least energy that an electron has to bring for the parts at rest, with no barrier or resonance calculated, and a negative one means that the step gives out energy. Single points in PySCF, in a triple-zeta basis with diffuse functions (quadruple zeta for CCSD(T)), on ωB97X-D3(BJ) structures, with a shared spin–orbit shift and, unless the value is vertical, zero-point energy. A member may never have been made. Each ion has the lowest form that any start reached. Other isomers weren't searched for, and may lie lower. The check that follows covers only the members that are marked as within it. On 16 measured thresholds of dissociative ionisation (of halomethanes, three hydrides and three carbonyls), ωB97M-V is off by a mean of 0.25 eV (2.1%), which passes the limit of 3% that was set beforehand, as do its trends."], "members": [{"member": "e⁻ + CH2Br2 → CH2Br⁺ + Br + 2 e⁻ (X = H)", "note": "It's within the check.", "ωB97M-V": 11.25, "PBE0-D3(BJ)": 11.43, "r²SCAN-D4": 11.41, "B2GP-PLYP-D3(BJ)": 11.25, "CCSD(T)": 11.27}, {"member": "e⁻ + CF2Br2 → CF2Br⁺ + Br + 2 e⁻ (X = F)", "note": "It's within the check.", "ωB97M-V": 10.97, "PBE0-D3(BJ)": 11.07, "r²SCAN-D4": 11.07, "B2GP-PLYP-D3(BJ)": 11.0, "CCSD(T)": 11.08}, {"member": "e⁻ + CCl2Br2 → CCl2Br⁺ + Br + 2 e⁻ (X = Cl)", "note": "It's within the check.", "ωB97M-V": 10.11, "PBE0-D3(BJ)": 10.13, "r²SCAN-D4": 10.04, "B2GP-PLYP-D3(BJ)": 10.12, "CCSD(T)": 10.24}, {"member": "e⁻ + CBr2I2 → CBrI2⁺ + Br + 2 e⁻ (X = I)", "note": "It's within the check.", "ωB97M-V": 9.77, "PBE0-D3(BJ)": 9.7, "r²SCAN-D4": 9.56, "B2GP-PLYP-D3(BJ)": 9.68, "CCSD(T)": 9.75}], "agreement": {"margin": 0.05, "all methods": {"on_each_member's_sign": {"agree": 4, "disagree": 0}, "on_each_pair's_order": {"agree": 6, "disagree": 0}}, "PBE0-D3(BJ) against ωB97M-V": {"on_each_member's_sign": {"agree": 4, "disagree": 0}, "on_each_pair's_order": {"agree": 6, "disagree": 0}, "mean_difference": 0.0575, "mean_absolute_difference_as_percent_of_the_mean_size": 0.9, "mean_absolute_difference_in_changes_between_members_as_percent_of_their_mean_size": 15.7}, "r²SCAN-D4 against ωB97M-V": {"on_each_member's_sign": {"agree": 4, "disagree": 0}, "on_each_pair's_order": {"agree": 6, "disagree": 0}, "mean_difference": -0.005, "mean_absolute_difference_as_percent_of_the_mean_size": 1.3, "mean_absolute_difference_in_changes_between_members_as_percent_of_their_mean_size": 24.2}, "B2GP-PLYP-D3(BJ) against ωB97M-V": {"on_each_member's_sign": {"agree": 4, "disagree": 0}, "on_each_pair's_order": {"agree": 6, "disagree": 0}, "mean_difference": -0.0125, "mean_absolute_difference_as_percent_of_the_mean_size": 0.3, "mean_absolute_difference_in_changes_between_members_as_percent_of_their_mean_size": 7.0}, "CCSD(T) against ωB97M-V": {"on_each_member's_sign": {"agree": 4, "disagree": 0}, "on_each_pair's_order": {"agree": 6, "disagree": 0}, "mean_difference": 0.06, "mean_absolute_difference_as_percent_of_the_mean_size": 0.7, "mean_absolute_difference_in_changes_between_members_as_percent_of_their_mean_size": 10.2}}}, {"quantity": "the threshold at 0 K of dissociative attachment, with the electron on what remains, in eV", "methods_and_checks": ["A threshold is the least energy that an electron has to bring for the parts at rest, with no barrier or resonance calculated, and a negative one means that the step gives out energy. Single points in PySCF, in a triple-zeta basis with diffuse functions (quadruple zeta for CCSD(T)), on ωB97X-D3(BJ) structures, with a shared spin–orbit shift and, unless the value is vertical, zero-point energy. A member may never have been made. Each ion has the lowest form that any start reached. Other isomers weren't searched for, and may lie lower. Thresholds of attachment aren't checked against measurements."], "members": [{"member": "e⁻ + CH2Br2 → CH2Br⁻ + Br (X = H)", "ωB97M-V": 1.8, "PBE0-D3(BJ)": 1.99, "r²SCAN-D4": 1.92, "B2GP-PLYP-D3(BJ)": 1.88, "CCSD(T)": 1.81}, {"member": "e⁻ + CF2Br2 → CF2Br⁻ + Br (X = F)", "ωB97M-V": 0.38, "PBE0-D3(BJ)": 0.61, "r²SCAN-D4": 0.52, "B2GP-PLYP-D3(BJ)": 0.45, "CCSD(T)": 0.42}, {"member": "e⁻ + CCl2Br2 → CCl2Br⁻ + Br (X = Cl)", "ωB97M-V": 0.1, "PBE0-D3(BJ)": 0.2, "r²SCAN-D4": 0.05, "B2GP-PLYP-D3(BJ)": 0.16, "CCSD(T)": 0.07}, {"member": "e⁻ + CBr2I2 → CBrI2⁻ + Br (X = I)", "ωB97M-V": -0.18, "PBE0-D3(BJ)": -0.16, "r²SCAN-D4": -0.35, "B2GP-PLYP-D3(BJ)": -0.12, "CCSD(T)": -0.26}], "agreement": {"margin": 0.05, "all methods": {"on_each_member's_sign": {"agree": 3, "disagree": 0, "too_close_to_tell": 1}, "on_each_pair's_order": {"agree": 6, "disagree": 0}}, "PBE0-D3(BJ) against ωB97M-V": {"on_each_member's_sign": {"agree": 4, "disagree": 0}, "on_each_pair's_order": {"agree": 6, "disagree": 0}, "mean_difference": 0.135, "mean_absolute_difference_as_percent_of_the_mean_size": 22.0, "mean_absolute_difference_in_changes_between_members_as_percent_of_their_mean_size": 11.6}, "r²SCAN-D4 against ωB97M-V": {"on_each_member's_sign": {"agree": 3, "disagree": 0, "too_close_to_tell": 1}, "on_each_pair's_order": {"agree": 6, "disagree": 0}, "mean_difference": 0.01, "mean_absolute_difference_as_percent_of_the_mean_size": 19.5, "mean_absolute_difference_in_changes_between_members_as_percent_of_their_mean_size": 17.7}, "B2GP-PLYP-D3(BJ) against ωB97M-V": {"on_each_member's_sign": {"agree": 4, "disagree": 0}, "on_each_pair's_order": {"agree": 6, "disagree": 0}, "mean_difference": 0.0675, "mean_absolute_difference_as_percent_of_the_mean_size": 11.0, "mean_absolute_difference_in_changes_between_members_as_percent_of_their_mean_size": 1.1}, "CCSD(T) against ωB97M-V": {"on_each_member's_sign": {"agree": 4, "disagree": 0}, "on_each_pair's_order": {"agree": 6, "disagree": 0}, "mean_difference": -0.015, "mean_absolute_difference_as_percent_of_the_mean_size": 6.5, "mean_absolute_difference_in_changes_between_members_as_percent_of_their_mean_size": 6.4}}}]}